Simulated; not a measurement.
{"formula": "C4H14F2N2O10P2U2", "space_group": "P-1", "property": "band gap", "method": {"name": "HSE06, without phonons or spin–orbit coupling, but for the values that name the coupling", "program": "dft"}, "notes": ["The change that spin–orbit coupling makes to the gap is from HSE06 made self-consistent with it.", "Coordinates of k are in the reciprocal axes of the conventional cell."], "values": {"band_gap_eV": 4.48, "gap_type": "indirect, but nearly direct", "valence_top_at": "Γ", "conduction_bottom_at": "zone-boundary point k = (0, 0.5, −0.5)", "least_direct_gap_eV": 4.49, "least_direct_gap_at": "zone-boundary point k = (0.5, 0, −0.5)", "band_gap_with_spin_orbit_eV": 4.33, "least_direct_gap_with_spin_orbit_eV": 4.35}, "structure": {"cell": {"a": 6.563, "b": 6.883, "c": 9.009, "alpha": 102.76, "beta": 109.6, "gamma": 97.99}, "sites": [["N", "2i", 0.1791, 0.4077, 0.4887], ["H", "2i", 0.0664, 0.8024, 0.7272], ["H", "2i", 0.11, 0.7979, 0.5437], ["H", "2i", 0.1488, 0.4582, 0.7174], ["H", "2i", 0.2376, 0.4851, 0.4184], ["H", "2i", 0.2718, 0.3609, -0.0226], ["H", "2i", 0.2776, 0.3048, 0.5106], ["H", "2i", 0.3728, 0.6327, 0.7127], ["U", "2i", 0.3159, 0.882, 0.2558], ["C", "2i", 0.0578, 0.703, 0.6123], ["C", "2i", 0.1996, 0.551, 0.6466], ["P", "2i", 0.1807, 0.3303, 0.0927], ["O", "2i", 0.0728, 0.7191, 0.9901], ["O", "2i", 0.0797, 0.889, 0.3123], ["O", "2i", 0.2668, 0.5274, 0.2367], ["O", "2i", 0.2651, 0.1567, 0.1547], ["O", "2i", 0.4394, 0.1262, 0.7879], ["F", "2i", 0.5014, 0.1797, 0.4847]], "relaxed_in": "r²SCAN+rVV10", "starting_structure": "a measured one from the Crystallography Open Database"}, "ground_state": {"method": "r²SCAN+rVV10", "program": "dft", "energy_above_hull_meV_per_atom": 126, "band_gap_eV": 2.74, "band_gap_with_spin_orbit_eV": 2.47, "magnetic_order": "none"}, "notes_on_the_results": {"notes": ["A uranyl group also absorbs light from about 2.5 eV (Skrodzki et al., 2018, Sci. Rep. 8, 11629), by an excitation within the group, which a band gap leaves out."]}, "run_times": {"this_property": ["HSE06 single point with band energies (36 atoms, 36 k-points, bands at 6 k-points): 3.0 min on 32 vCPUs (AMD EPYC).", "HSE06 single point with band energies (36 atoms, 12 k-points, bands at 4 k-points): 1.7 min on 16 vCPUs (AMD EPYC).", "HSE06+SOC single point with band energies (36 atoms, 12 k-points, bands at 4 k-points): 7.1 min on 32 vCPUs (AMD EPYC).", "Together these used 5.8 vCPU-hours."]}}